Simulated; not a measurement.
{"material": "amorphous La₈₀Zr₁₃Hf₇ oxide", "nominal_atomic_percent": {"Hf": 2.69, "La": 30.77, "O": 61.54, "Zr": 5.0}, "how_its_cells_were_made": "The learned potential PET-MAD-S 1.6 cooled 6 melts of about 100 atoms (starting temperature 3700 to 4100 K) at 86 to 270 K/ps, with its pressure corrected to DFT's, to 45% of their starting temperature, and then to 300 K in a few ps. VASP, in r²SCAN+rVV10 without spin, then relaxed each glass's atoms and volume at 0 K. Springs kept the hot anions from pairing. So fast a quench leaves more disorder than a real glass has, and the composition may really crystallise or unmix.", "cell": "Number 3 of 6. One cell's values scatter about the glass's.", "atoms_in_the_cell": {"Hf": 3, "La": 30, "O": 61, "Zr": 5}, "structure": {"method": "A learned potential's quench, last relaxed in r²SCAN+rVV10 by our DFT code.", "cubic_cell_side_angstrom": 11.667, "positions_angstrom": {"Hf": [[0.42, 4.13, 10.51], [5.72, 6.05, 8.38], [6.03, 10.43, 4.04]], "La": [[1.07, 5.17, 4.57], [3.1, 8.57, 6.35], [3.46, 2.42, 10.99], [0.05, 2.19, 2.45], [6.38, 2.81, 9.16], [9.5, 9.31, 9.74], [0.59, 0.25, 9.66], [0.55, 8.7, 3.54], [0.99, 0.46, 5.77], [4.48, 0.25, 7.3], [3.09, 3.71, 7.29], [6.55, 4.72, 1.53], [10.29, 5.52, 1.61], [5.77, 6.04, 4.8], [6.17, 11.51, 0.76], [3.45, 9.54, 9.93], [10.54, 3.23, 7.11], [9.09, 5.87, 9.72], [6.72, 9.04, 7.01], [0.63, 7.97, 0.11], [4.15, 8.27, 2.2], [6.57, 8.14, 11.02], [4.01, 2.36, 3.34], [8.17, 8.15, 2.88], [2.45, 11.36, 1.44], [9.98, 10.88, 0.79], [6.81, 2.62, 5.66], [10.01, 8.71, 6.12], [9.17, 2.38, 11.21], [8.96, 0.12, 4.1]], "O": [[10.68, 4.33, 3.68], [11.6, 9.81, 10.63], [6.92, 5.01, 9.62], [8.56, 4.16, 6.04], [10.51, 7.52, 8.35], [10.57, 8.89, 1.74], [9.05, 1.44, 6.01], [1.02, 2.97, 6.01], [5.07, 9.93, 8.51], [11.03, 5.56, 6.35], [1.9, 9.17, 1.61], [2.26, 10.95, 7.31], [2.99, 6.94, 0.27], [5.93, 3.81, 3.79], [0.68, 8.19, 6.28], [2.75, 11.65, 10.68], [4.18, 2.05, 8.77], [9.53, 1.18, 1.99], [5.15, 7.25, 6.75], [1.79, 0.86, 3.47], [1.31, 2.41, 9.92], [7.99, 9.85, 4.96], [9.76, 0.18, 9.97], [5.63, 4.54, 6.92], [7.6, 10.44, 2.4], [2.05, 3.71, 2.85], [6.8, 1.98, 11.29], [7.28, 7.47, 8.71], [4.11, 2.13, 5.76], [8.62, 2.38, 8.81], [4.99, 10.2, 5.73], [1.91, 7.68, 9.16], [6.36, 7.05, 1.36], [5.99, 8.32, 3.84], [7.76, 10.19, 11.21], [4.63, 7.25, 9.68], [11.07, 0.86, 7.59], [11.22, 3.47, 0.59], [0.97, 6.31, 2.3], [2.76, 8.55, 4.23], [10.46, 3.95, 9.39], [8.84, 10.18, 7.69], [8.16, 5.7, 3.16], [4.2, 4.75, 9.2], [8.92, 7.55, 11.25], [0.31, 0.54, 0.75], [4.83, 9.62, 0.1], [11.32, 5.96, 11.12], [10.35, 7.31, 4.12], [1.39, 5.1, 8.88], [2.3, 5.96, 6.46], [6.58, 0.74, 4.2], [2.26, 4.54, 11.37], [4.37, 4.01, 1.15], [3.96, 6.01, 3.11], [4.17, 1.27, 1.25], [11.03, 10.58, 4.73], [6.82, 0.86, 7.57], [8.1, 7.07, 5.65], [8.6, 4.5, 0.32], [4.65, 10.64, 2.67]], "Zr": [[9.32, 5.59, 4.91], [2.96, 6.09, 10.05], [0.62, 6.69, 7.69], [8.91, 0.58, 7.94], [2.79, 5.24, 1.65]]}}, "density": {"method": "The volume that VASP's r²SCAN+rVV10 gave after the learned potential's quench.", "known_error": "It was 4% from the measured density (root mean square) in 45 oxide glasses and dense films.", "g_per_cm3": 6.42}, "thermal_conductivity": {"method": "Calculated by the harmonic theory of Allen and Feldman, in r²SCAN+rVV10 without spin, by our plane-wave PAW DFT code. That relaxed the cell's atoms again at its volume, to 0.003 eV/Å, and found its force constants by perturbation theory, at 500 eV and Γ. They were interpolated to 4×4×4 wavevectors, with the long-ranged forces of the Born charges. A mode's diffusivity sums its couplings to the others by the heat flux, and we gave that sum's delta function a Gaussian's standard deviation of 0.85 meV, which is four spacings of the lower half of the modes. The modes have Bose–Einstein statistics, and the structure is frozen at every temperature. Anharmonicity, the long free paths of sound waves, any electrons' heat and a film's interfaces are left out.", "known_error": "It usually reads low, and it failed its check on films. For about 55 bulk oxide glasses at room temperature, it gave a median 0.8 of the measured value, and 0.65 to 1.1 for eight in ten. About a quarter of those were measured as diffusivities, which we multiplied by our own heat capacities. For 19 oxide and nitride films the median was 0.8 too, but that range was 0.5 to 1.6, and it predicted the changes between one laboratory's films no better than assuming none. In–Zn and In–Ga–Zn oxides read 0.45 to 0.75, and no oxide of Hf or Zr could be checked. Other temperatures are nearly unchecked, and the cold values can be much lower still, as Si₃N₄'s was at 100 K.", "at_300_k_w_per_m_k": 0.764, "along_x_y_and_z_at_300_k_w_per_m_k": [0.771, 0.781, 0.741], "by_temperature_w_per_m_k": {"100 K": 0.439, "150 K": 0.578, "200 K": 0.668, "250 K": 0.726, "300 K": 0.764, "400 K": 0.808, "500 K": 0.831, "600 K": 0.844}}, "dielectric_response": {"method": "Perturbation theory in r²SCAN+rVV10 by our DFT code, on a shifted 2×2×2 mesh, with the ions' part from the harmonic modes at Γ. One soft mode can dominate that part in a cell.", "known_error": "These weren't themselves checked against measurements. In 356 oxide cells both constants were a median 2% above those of a method in VASP, whose static constant erred by about 25% against measured oxides. That one was 1.6 to 1.8 times too high for five of nine films with much La or Zr, and only 0.4 to 0.6 of the four highest measured constants, those of Nb₂O₅, SrTa₂O₆, LaLuO₃ and a bismuth borate.", "electronic_dielectric_constant": 4.37, "static_dielectric_constant": 27.7, "mean_born_charges_e": {"Hf": 4.82, "La": 4.11, "O": -2.66, "Zr": 4.92}}, "notes_on_the_results": {"remarks": ["2 of the 6 melts showed Bragg peaks at first, and ended amorphous only when cooled again, faster."]}, "run_times": ["r²SCAN+rVV10 relaxation, perturbation theory with a field and Allen–Feldman sums in our DFT code (99 atoms): 804 s on 16 vCPUs (AMD EPYC)."]}